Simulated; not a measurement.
{"formula": "Ba6P3Br2Cl", "space_group": "P-3m1", "property": "refractive index and optical absorption", "method": {"name": "r²SCAN+rVV10 by independent particles, moved to HSE06's gap, without excitons, local fields, phonons or spin–orbit coupling", "program": "dft", "known_error": "In our tests on 54 crystals with direct gaps over 1.2 eV, it missed the refractive index measured below the gap by 3% on average, while Abbe numbers were about a quarter too high, and absorption near the edge was often only half the measured."}, "notes": ["The onsets share the error of HSE06's gap. In our tests on 150 semiconductors to which it gave 1 to 4 eV, HSE06 missed the measured gap by 0.3 eV on average, and was up to about 1 eV too narrow in ionic ones.", "The remaining notes are on the crystal's structure and ground state.", "The gap in r²SCAN+rVV10 is typically 20 to 30% too narrow, by our tests."], "values": {"refractive_index_at_long_wavelengths": 2.31, "electronic_permittivity": 5.34, "refractive_index_at_589_nm": 2.67, "refractive_index_at_589_nm_by_polarisation": {"across c": 2.69, "along c": 2.64}, "birefringence_at_long_wavelengths": 0.02, "birefringence_at_589_nm": 0.049, "abbe_number": null, "onset_of_direct_absorption_at_1_per_μm_eV": 1.88, "onset_above_band_gap_eV": 0.01, "onset_of_direct_absorption_at_10_per_μm_eV": 2.54, "direct_absorption_at_589_nm_per_μm": 6.0, "efficiency_of_an_ideal_solar_cell_0.5_μm_thick_by_direct_absorption_percent": 25.0}, "structure": {"cell": {"a": 4.666, "c": 23.004}, "sites": [["Ba", "2c", 0, 0, 0.2661], ["Ba", "2d", "1/3", "2/3", 0.073], ["Ba", "2d", "1/3", "2/3", 0.5881], ["P", "1a", 0, 0, 0], ["P", "2d", "1/3", "2/3", 0.339], ["Br", "2d", "1/3", "2/3", 0.8305], ["Cl", "1b", 0, 0, 0.5]], "relaxed_in": "r²SCAN+rVV10", "starting_structure": "a guess, made by putting other elements into another crystal's structure, and relaxing or resizing it with learned potentials"}, "ground_state": {"method": "r²SCAN+rVV10", "program": "dft", "energy_above_hull_meV_per_atom": 0, "magnetic_order": "none"}, "notes_on_the_results": {"notes": ["Every transition is moved up by 0.49 eV, which makes the least direct gap 1.86 eV, as in HSE06. That is also its band gap.", "The transition across r²SCAN+rVV10's least direct gap, at M, is weak: its Kane energy 2|p|²/m is 0.41 eV, as a mean over polarisations (0.61 across c and 0.00 along c). The first transition at that point whose mean Kane energy is 1 eV or more lies 0.62 eV higher.", "Some polarisation reaches 1 per μm at 1.87 eV, and at 1.95 eV all of them do, a spread of 0.08 eV. By axis, it is first reached at 1.87 eV across c and 1.95 eV along c.", "Up to 9 eV, the mean ε₂, smoothed by 0.1 eV, has peaks of 3.8 at 3.1 eV, 4.7 at 4.1 eV, 5.0 at 4.8 eV and 6.1 at 6.8 eV.", "Light of 589 nm lies above the direct gap, so the index there is the real part of a complex one, which we haven't tested and which can change fast with the wavelength. The mean index doesn't rise from 656 nm to 486, where it is 2.72 and 2.70, so it has no Abbe number.", "Sunlight (AM1.5G) offers 17.9 mA/cm² above the band gap of 1.86 eV, of which a film 500 nm thick on a mirror, with no reflection at its front, absorbs 17.4. With only the radiative loss of a perfect absorber with that gap, a film's efficiency would be 25.0%."]}, "run_times": {"this_property": ["HSE06 single point with band energies (12 atoms, 36 k-points, bands at 3 k-points): 15 s on 16 vCPUs (AMD EPYC).", "r²SCAN+rVV10 single point with independent-particle optics (12 atoms, 36 k-points, 152 bands, k·p interpolation between the k-points): 35 s on 4 vCPUs (AMD EPYC).", "r²SCAN+rVV10 single point with independent-particle optics (12 atoms, 36 k-points, 1 k-point for the optics, 51 empty bands): 40 s on 4 vCPUs (Intel Xeon).", "Together these used 9.0 vCPU-minutes."]}}